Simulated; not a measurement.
{"formula": "NbPd6Cu", "space_group": "P4/mmm", "property": "relaxed structure and formation energy", "method": {"name": "r²SCAN", "program": "dft", "known_error": "On alloys and other crystals with few anions or none in our tests, it missed measured formation enthalpies by 0.05 eV per atom and volumes by 1.5% on average. Its competing phases and elements may have used any of our builds. Put on one zero, their energies agreed within 0.13 meV per atom in nine of ten, but about one magnetic run in fifty ended in another state."}, "notes": ["A learned potential took the relaxation's first steps, and DFT finished it. No distortion of lower symmetry was looked for, except any that an order of spins or orbitals brings, so the crystal may be unstable against one.", "The hull is built from a list of measured and predicted phases of these elements, in the same method. Most of those were relaxed by a learned potential and then loosely by DFT, which in a few left the potential's cell as it was.", "In our tests the cohesive energies of 22 transition metals missed by 0.4 eV per atom on average, and a compound carries its elements' errors in proportion.", "The states at the Fermi level are averaged over about 0.1 eV.", "A label such as Pd1 counts that element's sites, in the structure's order.", "The formation energy is relative to bcc Nb, fcc Pd (ferromagnetic in r²SCAN, unlike the real metal; the moments lower that metal by about 10 meV per Pd atom) and fcc Cu."], "values": {"formation_energy_eV_per_atom": -0.3, "energy_above_hull_meV_per_atom": 1, "cohesive_energy_eV_per_atom": 4.67, "band_gap_eV": 0.0, "states_at_fermi_level_per_eV_per_atom": 0.7, "unenhanced_sommerfeld_coefficient_mJ_per_K2_per_mol_of_atoms": 1.64, "density_g_per_cm3": 11.18, "volume_Å3_per_atom": 14.75, "magnetic_order": "none", "dimensions_of_bonding": 3, "is_polar": false, "nearest_neighbours_Å": {"Nb–Pd": 2.74, "Pd–Pd": 2.74, "Pd–Cu": 2.75}, "neighbours": {"Nb": "12 Pd (8 at 2.74 and 4 at 2.76 Å) [cuboctahedron]", "Pd1": "8 Pd at 2.74 Å and 4 Nb at 2.76 Å [cuboctahedron]", "Pd2": "8 Pd at 2.75 Å and 4 Cu at 2.76 Å [cuboctahedron]", "Pd3": "2 Nb at 2.74 Å, 8 Pd (2 at 2.74, 2 at 2.75 and 4 at 2.76 Å) and 2 Cu at 2.75 Å [cuboctahedron]", "Cu": "12 Pd (8 at 2.75 and 4 at 2.76 Å) [cuboctahedron]"}, "shortest_distances_of_other_pairs_Å": {"Nb–Cu": 3.86, "Nb–Nb": 3.91, "Cu–Cu": 3.91}, "lowest_mixture_of_other_formulas": [{"formula": "NbPd5Cu2", "space_group": "I4/mmm", "share_of_atoms": 0.5, "formation_energy_eV_per_atom": -0.289, "structure_is_by_analogy": true}, {"formula": "NbPd8", "space_group": "I4/mmm", "share_of_atoms": 0.375, "formation_energy_eV_per_atom": -0.299, "structure_is_from": "OQMD"}, {"formula": "NbPd5", "space_group": "Cmmm", "share_of_atoms": 0.125, "formation_energy_eV_per_atom": -0.357, "structure_is_from": "Alexandria"}], "energy_above_that_mixture_meV_per_atom": 1}, "structure": {"cell": {"a": 3.909, "c": 7.726}, "sites": [["Nb", "1a", 0, 0, 0], ["Pd", "1c", 0.5, 0.5, 0], ["Pd", "1d", 0.5, 0.5, 0.5], ["Pd", "4i", 0, 0.5, 0.2489], ["Cu", "1b", 0, 0, 0.5]], "relaxed_in": "r²SCAN", "before_relaxation": {"source": "a calculated one from the Alexandria database", "space_group": "P4/mmm", "cell": {"a": 3.954, "c": 7.8}, "sites": [["Nb", "1a", 0, 0, 0], ["Pd", "1c", 0.5, 0.5, 0], ["Pd", "1d", 0.5, 0.5, 0.5], ["Pd", "4i", 0, 0.5, 0.2491], ["Cu", "1b", 0, 0, 0.5]]}}, "notes_on_the_results": {"notes": ["Another structure of this formula, one built by analogy with a form of TiPd₆Cu, in space group P4/mmm too, lies 4 meV per atom below the crystal, which counts as a tie, and has nearly the same volume.", "The relaxed crystal is itself among the listed phases, one from Alexandria.", "No lower state came from starting with parallel or opposed spins."]}, "run_times": {"relaxation_and_ground_state": ["The learned potential PET-MAD, first guess at the structure, which DFT may not use (8 atoms): 8 s on 4 vCPUs (AMD EPYC).", "r²SCAN single point, 12 runs: from 7 s (8 atoms, 294 k-points, light settings) to 33 s (16 atoms, 196 k-points, spin-polarised, light settings) on 4 vCPUs (AMD EPYC), summing to 3.0 min.", "r²SCAN single point (16 atoms, 192 k-points, spin-polarised, light settings): 19 s on 16 vCPUs (AMD EPYC).", "r²SCAN relaxation (8 atoms, 300 k-points, 5 steps): 15 s on 4 vCPUs (AMD EPYC).", "r²SCAN single point with band energies (8 atoms, 384 k-points, bands at 175 k-points): 16 s on 4 vCPUs (AMD EPYC).", "Together these used 20 vCPU-minutes."]}}